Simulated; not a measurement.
{"formula": "Ca4Mg3In", "space_group": "R-3m", "property": "optical response and colour of a metal", "method": {"name": "r²SCAN", "program": "dft", "known_error": "In our tests on 21 metals, its reflectance near 633 nm missed the measured one by 4 percentage points in the median, but by 19 to 28 in copper, TiN and AuAl₂, and in an earlier test by 38 in VN."}, "notes": ["The spectrum is that of independent particles, without local fields or spin–orbit coupling. The free electrons' damping isn't calculated, but taken as 0.1 eV. The transitions between bands are smeared by 0.1 eV, and their lifetimes, which would smooth peaks and dips, are left out.", "A reflectance is a flat surface's at normal incidence, and the colour is that of its mirror reflection in daylight. They and ε are means over polarisations. The film is free-standing and has that mean ε, and the sunlight is AM1.5G. The sphere is far smaller than the wavelength, and a value for a range is a mean over photon energy.", "The lowest plasmon is taken as the first energy at which ε₁ rises through zero with an ε₂ under 2, or under 5 if that zero is sharp. The strongest peak of energy loss can lie far higher. Over 8 eV ε₁ often grazes zero, so the plasmon can be many eV wide, and another zero could have counted. Its energy hasn't been tested against measurement."], "structure": {"cell": {"a": 5.54, "c": 27.304}, "sites": [["Ca", "6c", 0, 0, 0.1278], ["Ca", "6c", 0, 0, 0.3781], ["Mg", "3a", 0, 0, 0], ["Mg", "6c", 0, 0, 0.2533], ["In", "3b", 0, 0, 0.5]], "relaxed_in": "r²SCAN", "starting_structure": "a calculated one from the Alexandria database"}, "values": {"unscreened_plasma_energy_of_free_electrons_eV": 4.76, "least_unscreened_plasma_energy_over_polarisations_eV": 4.7, "polarisation_of_plasmon_and_onset": "none, as they are those of the mean ε", "lowest_plasmon_eV": 10.0, "interband_onset_eV": null, "reflectance_percent": {"450 nm": 58, "550 nm": 63, "633 nm": 61, "650 nm": 60}, "permittivity_at_633_nm": {"ε1": -7.4, "ε2": 14}, "interband_ε2": {"0.5 eV": 49, "0.75 eV": 15, "1 eV": 8.3, "1.25 eV": 7.7, "1.5 eV": 14, "2 eV": 14, "3 eV": 5.9, "5 eV": 2.1}, "plasmonic_quality_−ε1/ε2_at_633_nm": 0.52, "colour_CIELAB": {"L*": 83, "a*": -3, "b*": 3, "C*": 4}, "sunlight_absorbed_by_an_opaque_piece_percent": 34, "daylight_through_a_10_nm_film_percent": 34, "width_of_hyperbolic_range_eV": 0.0, "absorption_of_a_small_sphere_in_water_um2_per_um3": {"400 to 700 nm": 29, "700 to 1350 nm": 8.4}, "mean_interband_ε2_from_800_to_2500_nm": 14}, "ground_state": {"method": "r²SCAN", "program": "dft", "energy_above_hull_meV_per_atom": 40, "magnetic_order": "none"}, "notes_on_the_results": {"notes": ["The free electrons' plasma energy is 4.76 eV (4.8 across c and 4.7 along c). With the transitions between bands, the lowest plasmon lies at 10.00 eV, where the mean ε₁ rises through zero and ε₂, with the free electrons' part, is 0.16.", "Up to 8 eV, the mean ε₂ of the transitions between bands has local peaks of 15 at 1.7 eV and 2.9 at 5.7 eV. It is already over 1 at 0.3 eV, the lowest energy that is looked at, so no onset is given. A clear window, in which it stays under 1 just above the plasmon, is looked for only where the plasmon lies under 5 eV.", "Between 0.5 and 5 eV, a small sphere of it in water absorbs with its most prominent peak at 4.48 eV, where its cross-section for each volume is 178 μm² per μm³ and ε is −2.7 + 2.3i. The sphere's plasmon needs ε₁ near −3.5 and a small ε₂."]}, "run_times": {"this_property": ["r²SCAN single point with independent-particle optics (8 atoms, 256 k-points, 129 bands, k·p interpolation between the k-points): 68 s on 4 vCPUs (AMD EPYC)."]}}